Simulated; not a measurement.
{"formula": "Ti6MoZn5", "space_group": "Cmmm", "property": "optical response and colour of a metal", "method": {"name": "r²SCAN", "program": "dft", "known_error": "In our tests on 21 metals, its reflectance near 633 nm missed the measured one by 4 percentage points in the median, but by 19 to 28 in copper, TiN and AuAl₂, and in an earlier test by 38 in VN."}, "notes": ["The spectrum is that of independent particles, without local fields or spin–orbit coupling. The free electrons' damping isn't calculated, but taken as 0.1 eV. The transitions between bands are smeared by 0.1 eV, and their lifetimes, which would smooth peaks and dips, are left out.", "A reflectance is a flat surface's at normal incidence, and the colour is that of its mirror reflection in daylight. They and ε are means over polarisations. The film is free-standing and has that mean ε, and the sunlight is AM1.5G. The sphere is far smaller than the wavelength, and a value for a range is a mean over photon energy.", "The lowest plasmon is taken as the first energy at which ε₁ rises through zero with an ε₂ under 2, or under 5 if that zero is sharp. The strongest peak of energy loss can lie far higher. Over 8 eV ε₁ often grazes zero, so the plasmon can be many eV wide, and another zero could have counted. Its energy hasn't been tested against measurement."], "values": {"unscreened_plasma_energy_of_free_electrons_eV": 2.47, "least_unscreened_plasma_energy_over_polarisations_eV": 1.82, "polarisation_of_plasmon_and_onset": "along a", "lowest_plasmon_eV": 15.45, "interband_onset_eV": null, "reflectance_percent": {"450 nm": 54, "550 nm": 54, "633 nm": 54, "650 nm": 54}, "permittivity_at_633_nm": {"ε1": 4.8, "ε2": 24}, "interband_ε2": {"0.5 eV": 35, "0.75 eV": 32, "1 eV": 31, "1.25 eV": 28, "1.5 eV": 29, "2 eV": 23, "3 eV": 18, "5 eV": 7.2}, "colour_CIELAB": {"L*": 78, "a*": 0, "b*": -1, "C*": 1}, "sunlight_absorbed_by_an_opaque_piece_percent": 45, "daylight_through_a_10_nm_film_percent": 19, "width_of_hyperbolic_range_eV": 0.0, "absorption_of_a_small_sphere_in_water_um2_per_um3": {"400 to 700 nm": 12, "700 to 1350 nm": 4.1}, "mean_interband_ε2_from_800_to_2500_nm": 31}, "structure": {"cell": {"a": 4.45, "b": 13.294, "c": 6.232}, "sites": [["Ti", "4k", 0, 0, 0.2486], ["Ti", "8n", 0, 0.3349, 0.2464], ["Mo", "2b", 0.5, 0, 0], ["Zn", "2c", 0.5, 0, 0.5], ["Zn", "4i", 0, 0.1635, 0], ["Zn", "4j", 0, 0.1685, 0.5]], "relaxed_in": "r²SCAN", "starting_structure": "a calculated one from the Alexandria database"}, "ground_state": {"method": "r²SCAN", "program": "dft", "energy_above_hull_meV_per_atom": 12, "magnetic_order": "none"}, "notes_on_the_results": {"notes": ["The free electrons' plasma energy is 2.47 eV (2.9 along a, 1.8 along b and 2.6 along c). The plasmon is given for light polarised along a, where the crystal conducts best. That polarisation's ε₁ first rises through zero at 0.52 eV, but with an ε₂ of 30 that is too damped to count as a plasmon. The lowest zero that is sharp, or has little loss, is the plasmon at 15.45 eV.", "Up to 8 eV, the mean ε₂ of the transitions between bands has a local peak of 10 at 6.8 eV. For light polarised along a, the ε₂ of the transitions between bands is already over 1 at 0.3 eV, the lowest energy that is looked at, so no onset is given. A clear window, in which it stays under 1 just above the plasmon, is looked for only where the plasmon lies under 5 eV.", "At 633 nm, depending on the polarisation, it reflects 54% along a, 55% along b and 52% along c, a contrast of 3 points.", "Between 0.5 and 5 eV, a small sphere of it in water absorbs with its most prominent peak at 4.59 eV, where its cross-section for each volume is 69 μm² per μm³ and ε is −1.5 + 6.1i for the polarisation that absorbs most. The sphere's plasmon needs ε₁ near −3.5 and a small ε₂.", "From 5.70 eV to 6.12 eV, ε₁ is negative for one polarisation and positive for another, and that is the widest of several such stretches. But to count as hyperbolic it has to be larger in size than ε₂ in both, and no such range is 0.05 eV wide. Within that stretch it comes nearest at 5.92 eV, where ε is 0.76 + 7.2i along a, −0.29 + 7.8i along b and −0.68 + 7.5i along c."]}, "run_times": {"this_property": ["r²SCAN single point with independent-particle optics (12 atoms, 320 k-points, 80-point k-mesh for the optics, 165 bands, k·p interpolation between the k-points): 2.0 min on 4 vCPUs (AMD EPYC)."]}}